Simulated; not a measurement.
{"formula": "CaCoNpO6", "space_group": "P-31c", "property": "refractive index and optical absorption", "method": {"name": "r²SCAN+U by independent particles, moved to HSE06's gap, without excitons, local fields, phonons or spin–orbit coupling", "program": "dft", "known_error": "In our test on pyrite, in which so large a shift was set by d levels, this method put the edge of absorption over 1 eV too high."}, "notes": ["The onsets share the error of HSE06's gap. In our three tests on gaps that end in an empty f level, HSE06 without spin–orbit coupling lay 0 to 1.1 eV above the measured optical gap.", "The remaining notes are on the crystal's structure and ground state.", "In a compound of low-spin Fe, Co or Ni without moments, the gap in r²SCAN+U can be too wide as well as too narrow.", "With spin–orbit coupling a gap in r²SCAN+U is usually too narrow, so it needn't be nearer the real one than the gap without."], "caution": "Some of these results are doubtful; see the notes after them.", "structure": {"cell": {"a": 5.131, "c": 10.154}, "sites": [["Ca", "2b", 0, 0, 0], ["Co", "2c", "1/3", "2/3", 0.25], ["Np", "2d", "2/3", "1/3", 0.25], ["O", "12i", 0.0151, 0.3684, 0.1445]], "relaxed_in": "r²SCAN+U (U = 2.3 eV on Co)", "starting_structure": "a calculated one from the Alexandria database"}, "values": {"refractive_index_at_long_wavelengths": 2.21, "electronic_permittivity": 4.89, "refractive_index_at_589_nm": 2.31, "refractive_index_at_589_nm_by_polarisation": {"across c": 2.4, "along c": 2.14}, "birefringence_at_long_wavelengths": 0.225, "birefringence_at_589_nm": 0.254, "abbe_number": null, "onset_of_direct_absorption_at_1_per_μm_eV": 2.78, "onset_above_band_gap_eV": 0.24, "onset_of_direct_absorption_at_10_per_μm_eV": 3.64, "direct_absorption_at_589_nm_per_μm": 0, "efficiency_of_an_ideal_solar_cell_0.5_μm_thick_by_direct_absorption_percent": 7.6}, "ground_state": {"method": "r²SCAN+U", "program": "dft", "energy_above_hull_meV_per_atom": 83, "magnetic_order": "none"}, "notes_on_the_results": {"notes": ["The shift to HSE06's gap, of 1.71 eV, is probably set by d or f levels. It would then be false for the other transitions, and this spectrum far from the real one.", "Every transition is moved up by 1.71 eV, which makes the least direct gap 2.54 eV, as in HSE06. That is also its band gap.", "The transition across r²SCAN+U's least direct gap, at Γ, is forbidden or nearly so: its Kane energy 2|p|²/m is under 0.01 eV. The first transition at that point whose mean Kane energy is 1 eV or more lies 2.99 eV higher.", "Some polarisation reaches 1 per μm at 2.69 eV, and at 2.82 eV all of them do, a spread of 0.13 eV. By axis, it is first reached at 2.69 eV across c and 2.82 eV along c.", "Up to 10 eV, the mean ε₂, smoothed by 0.1 eV, has 5 peaks, of which the lowest in energy and the most prominent are 3.6 at 4.2 eV, 6.1 at 6.7 eV, 6.1 at 7.8 eV and 5.3 at 9.5 eV.", "The mean index rises by 0.1087 from 656 to 486 nm, for an Abbe number of 12.1, which doesn't count, since the crystal absorbs at or near those wavelengths.", "Sunlight (AM1.5G) offers 5.7 mA/cm² above the band gap of 2.54 eV, of which a film 500 nm thick on a mirror, with no reflection at its front, absorbs 3.7. With only the radiative loss of a perfect absorber with that gap, a film's efficiency would be 7.6%. That is as uncertain as the absorption near the edge.", "The shift exceeds the gap that it corrects, so the strength of the absorption near the edge is uncertain. With an empty 5f shell, the real absorption can begin far under HSE06's gap. UO₃'s begins about 1 eV under it (Wei et al., Chem. Sci. 16, 6744, 2025), and uranyl salts absorb from 2.5 eV (Skrodzki et al., Sci. Rep. 8, 11629, 2018), though our HSE06 gives UO₂F₂ a gap of 5.0 eV. If p, d or f levels of Np form a band edge, spin–orbit coupling mixes them, which can brighten a weak or forbidden transition, though not one that parity forbids, and can shrink the spread between polarisations. r²SCAN+U misplaces the f levels of Np, so the transitions from or to them are unreliable.", "Spin–orbit coupling, which is left out, narrows the least direct gap by 0.33 eV, and may move the onsets by as much. A solar cell's efficiency could be far from this one.", "If this gap lies between the filled and the empty d levels of Co, HSE06 may overstate it, since in pyrite it sets such levels over 1 eV farther apart than GW does (Zhang and Jiang, 2021, Front. Chem. 9, 747972). The onsets would then be too high, and the index too low."]}, "run_times": {"this_property": ["HSE06 single point with band energies (18 atoms, 75 k-points, bands at 3 k-points): 1.9 min on 16 vCPUs (AMD EPYC).", "r²SCAN+U single point with independent-particle optics, 2 runs (18 atoms, 256 k-points): 41 s (1 k-point for the optics, 68 empty bands) and 16 min (96 empty bands, k·p interpolation between the k-points) on 4 vCPUs (AMD EPYC).", "Together these used 96 vCPU-minutes."]}}